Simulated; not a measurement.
{"formula": "KAuSe", "space_group": "Cmcm", "property": "point defect", "of": {"defect": "As on Se's site"}, "method": {"name": "HSE06 supercell at one k-point, with the atoms held where r²SCAN+rVV10 left them after a search in PBEsol, and corrected for its size", "program": "VASP 6.6.1, with our DFT code for the band gap and the permittivities, and pydefect 0.10.1 for the correction"}, "notes": ["Charges from +1 to −1 were calculated, in a supercell of 48 atoms whose images lie 12.3 Å apart. There, at one mean-value k-point, away from Γ, VASP relaxed eight defect structures with PBEsol, and then, with r²SCAN+rVV10, the best at each charge that the defect held. A relaxation stops, often at its first step in the second functional, once it is predicted to gain under 4 meV more in the first or 8 meV in the second, and that gain is counted. One that runs out of steps may have up to 50 meV left. The size correction (after Kumagai and Oba) uses a static permittivity of 5.5 to 10.7 by axis.", "Only the nearest neighbours are listed, so longer bonds may be left out.", "The remaining notes are on the crystal's structure and ground state.", "The gap in r²SCAN+rVV10 is typically 20 to 30% too narrow, by our tests.", "With spin–orbit coupling a gap in r²SCAN+rVV10 is usually too narrow, so it needn't be nearer the real one than the gap without."], "caution": "Some of these results are doubtful; see the notes after them.", "structure": {"cell": {"a": 6.413, "b": 8.099, "c": 6.593}, "sites": [["K", "4c", 0, 0.3641, 0.25], ["Au", "4a", 0, 0, 0], ["Se", "4c", 0, 0.7785, 0.25]], "relaxed_in": "r²SCAN+rVV10", "starting_structure": "a measured one from the Crystallography Open Database"}, "values": {"host_band_gap_eV": 2.74, "stable_charges": [0, -1], "transition_levels": [{"charges": "0/-1", "above_valence_band_eV": 1.45, "below_conduction_band_eV": 1.29}]}, "ground_state": {"method": "r²SCAN+rVV10", "program": "our DFT code", "energy_above_hull_meV_per_atom": 0, "magnetic_order": "none"}, "notes_on_the_results": {"notes": ["VASP then ran HSE06 on three of the defect's structures and on the perfect cell, with the atoms held. Those are the states that were stable in r²SCAN or might become so, and the hybrid hasn't tested any other charge. The valence-band top is the perfect cell's highest level, moved by r²SCAN's step from its k-point to the true top, and the gap of 2.7 eV is HSE06's by our DFT code. These values leave out spin–orbit coupling, which narrows the ground state's gap by 0.12 eV.", "As the Fermi level rises through the gap, the defect's charge goes from 0 to −1. (0/−1) lies 1.45 eV above the valence-band top and 1.29 eV below the conduction-band bottom. No positive state was found to be stable in the gap (though the crossing (+1/0) lies only 0.20 eV inside the valence band).", "Counting from the valence-band top, the study from r²SCAN+rVV10's energies, in the same gap, has (+1/0) at 0.04 eV; (0/−1) at 1.40 eV.", "At a charge of −1, it has 2 Au at 2.43 Å and 5 K at 3.26 to 3.41 Å, where Se had 2 Au at 2.44 Å and 5 K at 3.28 to 3.49 Å. At a charge of 0, with one unpaired electron and 60% of the atoms' spin on one As, it has 2 Au at 2.41 Å and 3 K at 3.33 to 3.37 Å, where Se had 2 Au at 2.44 Å and 3 K at 3.28 to 3.36 Å.", "At a charge of +1 at least one starting structure didn't settle, or rearranged the whole cell, and is left out.", "HSE06 often makes so wide a gap too narrow, by a few tenths of an eV or, in the widest, by over 2 eV, so levels may lie further from one edge or both than is given, and one just inside the true gap may be missed."], "on_the_method": {"known_error": "Only two deep acceptors' levels were checked, which were 0.06 and 0.13 eV deeper than measured."}}, "run_times": {"this_property": ["Our DFT code, r²SCAN single point, 2 runs (6 atoms): 7 s (60 k-points) and 9 s (216 k-points) on 4 vCPUs (AMD EPYC).", "Our DFT code, r²SCAN single point with band energies, 3 runs (6 atoms, 60 k-points): from 7 s (bands at 16 k-points) to 11 s (bands at 76 k-points) on 4 vCPUs (AMD EPYC), summing to 26 s.", "Our DFT code, HSE06 single point with band energies (6 atoms, 64 k-points, bands at 3 k-points): 45 s on 16 vCPUs (AMD EPYC).", "Our DFT code, r²SCAN single point with band energies (6 atoms, 180 k-points, bands at 4 k-points): 11 s on 4 vCPUs (AMD EPYC).", "Our DFT code, r²SCAN DFPT Γ-point phonons, permittivity and Born charges with their ground state (6 atoms, 108 k-points, further k-points of its own for the field's response): 31 s on 16 vCPUs (AMD EPYC).", "pydefect, finite-size charge corrections, 9 runs: 2 to 3 s each on 4 vCPUs (Intel Xeon), summing to 19 s.", "Its runs, timed or not, include those on the perfect crystal, and the semilocal search for the defect's structures."]}}